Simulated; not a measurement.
{"formula": "Si2(CN2)N2", "space_group": "Aea2", "property": "point defect", "of": {"defect": "Ge on C's site"}, "method": {"name": "HSE06 supercell at one k-point, with the atoms relaxed from where r²SCAN left them after a search in PBEsol, and corrected for its size, with r²SCAN's changes of energy in a larger supercell of 168 atoms", "program": "VASP 6.6.1, with our DFT code for the band gap and the permittivities, and pydefect 0.10.1 for the correction", "known_error": "This sort of defect wasn't checked systematically, but donors' levels deeper than 0.1 eV were 0.3 eV from measured ones on average, and anion vacancies' 0.5 eV; it binds localised holes less deeply than our study in r²SCAN, by up to 2 eV in the widest gaps; those tests had no larger supercell and no relaxation in the hybrid. This method failed a later check on impurities of many sorts, though it would have passed without the cases in Ge. It missed 11 of 52 measured levels, and we allowed at most a fifth. With each missed one put at a band edge, it was off by 17% of the gap on average, and a guess of mid-gap by 24%. That leaves out 54 more, which it hadn't settled or hadn't been run for. Of the 33 in hosts other than Ge it missed 2, and was off by 9%, against that guess's 24%."}, "notes": ["Charges from +2 to −4 were calculated, in a supercell of 84 atoms whose images lie 10.9 Å apart. There, at one mean-value k-point, away from Γ, VASP relaxed 28 defect structures with PBEsol, and then, with r²SCAN, the best at each charge that the defect held. A relaxation stops, often at its first step in the second functional, once it is predicted to gain under 4 meV more in the first or 8 meV in the second, and that gain is counted. One that runs out of steps may have up to 50 meV left. The size correction (after Kumagai and Oba) uses a static permittivity of 4.9 to 8.8 by axis.", "An electron that might trap itself beside it wasn't sought.", "The remaining notes are on the crystal's structure and ground state.", "The gap in r²SCAN is typically 20 to 30% too narrow, by our tests."], "caution": "Some of these results are doubtful; see the notes after them.", "values": {"stable_charges": null, "transition_levels": null}, "structure": {"cell": {"a": 5.469, "b": 13.925, "c": 4.85}, "sites": [["Si", "8b", 0.0971, 0.2023, 0], ["C", "4a", 0, 0, 0.0489], ["N", "8b", 0.0286, 0.0856, 0.0551], ["N", "8b", 0.1257, 0.2281, 0.6543]], "relaxed_in": "r²SCAN", "starting_structure": "a calculated one from the Materials Project"}, "ground_state": {"method": "r²SCAN", "program": "our DFT code", "energy_above_hull_meV_per_atom": 85, "magnetic_order": "none"}, "notes_on_the_results": {"notes": ["VASP then relaxed the perfect cell and eight of the defect's structures in HSE06, on the same lattice. The perfect cell's atoms moved by up to 0.02 Å, which gained 0.03 eV, and the defect's structures were given the same moves beforehand. The valence-band top is the perfect cell's highest level, moved by r²SCAN's step from its k-point to the true top. The gap of 5.79 eV is HSE06's by our DFT code on r²SCAN's structure, plus the 0.02 eV by which relaxing widened it at the cell's k-point.", "With r²SCAN, VASP also relaxed the states that are stable or nearly so in a larger supercell, of 168 atoms whose images lie 13.9 Å apart, and corrected them likewise. That changed their energies by −0.13 eV at +1, −0.06 eV at 0, +0.02 eV at −1, +0.03 eV at −2, −0.04 eV at −3 and −0.03 eV at −4. HSE06 wasn't run in that cell, and its energies at those charges are given the same changes.", "Its levels in HSE06 aren't settled, since the study in r²SCAN, with self-interaction taken out, traps a hole on it, and the hybrid binds it less than that study does, and by under 0.6 eV if at all, starting from a structure from that study.", "Counting from the valence-band top, the study from r²SCAN's energies, in HSE06's gap of 5.77 eV on r²SCAN's structure, has (+1/0) at 0.81 eV; (0/−1) at 2.79 eV; (−1/−2) at 4.12 eV; (−2/−4) at 5.47 eV. That study's energy at a charge of +1 isn't plain r²SCAN's, whose self-interaction tends to spread a carrier. The trapped hole's energy is taken from its orbital, as calculated in the same structure without that carrier. Not all of that study's levels are settled.", "These further numbers aren't settled. By HSE06's own states, at +2, +1, 0, −1, −2, −3 and −4, (+1/0) lies 0.39 eV above the valence-band top, (0/−1) lies 2.81 eV above the valence-band top, (−1/−2) lies 1.71 eV below the conduction-band bottom and (−2/−4) lies 0.29 eV below the conduction-band bottom.", "This defect has no settled list of stable charges in HSE06 or DD-RSH-CAM, so the functionals aren't compared on those, or on whether it has donor or acceptor levels. Of the levels that can be compared, (+1/0) differs most: r²SCAN and DD-RSH-CAM put it 14% and 18% of the way up their gaps, and differ by 4% of the gap. Levels that aren't settled in HSE06 or DD-RSH-CAM are left out of this comparison, and the functionals may differ more on those. These results aren't independent: each hybrid starts from r²SCAN's structures and spins and tries no other charge, and r²SCAN takes HSE06's band edges.", "Across a series of dopants on C's site in this crystal, r²SCAN, HSE06 and DD-RSH-CAM only partly agree on the trend of the levels that all three give as values. Among 9 dopants, 21 pairs of those levels have the same charges and lie at least 5% of the gap apart in some functional, and all three put 16 of these pairs in the same order. That leaves out any level that one of them doesn't settle, on which they may agree less. On whether a dopant can turn positive, negative, both or neither anywhere in the gap, they agree for 4 of the 6 whose stable charges all three give."]}, "run_times": {"this_property": ["Our DFT code, r²SCAN single point (14 atoms, 75 k-points): 8 s on 4 vCPUs (AMD EPYC).", "Our DFT code, HSE06 single point with band energies (14 atoms, 36 k-points, bands at 5 k-points): 26 s on 16 vCPUs (AMD EPYC).", "Our DFT code, r²SCAN single point with band energies (14 atoms, 144 k-points, bands at 4 k-points): 12 s on 4 vCPUs (AMD EPYC).", "Our DFT code, r²SCAN DFPT Γ-point phonons, permittivity and Born charges with their ground state (14 atoms, 75 k-points, further k-points of its own for the field's response): 12 s on 16 vCPUs (AMD EPYC).", "pydefect, finite-size charge corrections, 48 runs: 1 to 5 s each on 4 vCPUs (AMD EPYC), summing to 2.1 min.", "Its runs, timed or not, include those on the perfect crystal, and the semilocal search for the defect's structures."]}}